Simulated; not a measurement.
{"formula": "CsRbHfSe3", "space_group": "C2/c", "property": "spin–orbit splittings at the band edges", "method": {"name": "r²SCAN with spin–orbit coupling", "program": "dft", "known_error": "In our tests on 11 semiconductors with no atom heavier than tellurium, r²SCAN's split-off energies were typically 5% under the measured ones (in Carrier and Wei, arXiv:cond-mat/0403409), while its gaps are usually too narrow, and its spin splittings have had only one test against measurement (Sakano et al., arXiv:1205.3005)."}, "notes": ["The bands, and so the gap, were made self-consistent with spin–orbit coupling, with no atom moved.", "The crystal has an inversion, which with time reversal keeps every level twofold, so no band's spins are split.", "Coordinates of k are in the reciprocal axes of the conventional cell.", "The remaining notes are on the crystal's structure and ground state.", "The gap in r²SCAN+rVV10 is typically 20 to 30% too narrow, by our tests."], "structure": {"cell": {"a": 7.708, "b": 16.079, "c": 7.102, "beta": 106.35}, "sites": [["Cs", "4e", 0, 0.2508, 0.25], ["Rb", "4e", 0, 0.599, 0.25], ["Hf", "4e", 0, 0.9559, 0.25], ["Se", "4e", 0, 0.8006, 0.25], ["Se", "8f", 0.2187, 0.0456, 0.5121]], "relaxed_in": "r²SCAN+rVV10", "starting_structure": "a calculated one from the Alexandria database"}, "values": {"r²SCAN_gap_without_the_coupling_eV": 2.1, "r²SCAN_gap_with_the_coupling_eV": 2.1, "valence_top_at": "zone-boundary point k = (0, 1, 0)", "conduction_bottom_at": "near k = (0.26, 0.99, 0.33)", "valence_spin_splitting_meV": 0, "valence_spin_splitting_coefficient_α_eV_Å": 0, "conduction_spin_splitting_meV": 0, "conduction_spin_splitting_coefficient_α_eV_Å": 0}, "ground_state": {"method": "r²SCAN+rVV10", "program": "dft", "energy_above_hull_meV_per_atom": 36, "magnetic_order": "none"}, "notes_on_the_results": {"notes": ["Without the coupling, neither edge is a threefold level that lies clear of the other bands, so no split-off energy is given."]}, "run_times": {"this_property": ["r²SCAN single point, 2 runs (12 atoms): 14 s (24 k-points) and 52 s (108 k-points) on 4 vCPUs (Intel Xeon).", "r²SCAN single point with band energies, 2 runs (12 atoms, 24 k-points): 12 s (bands at 39 k-points) and 22 s (bands at 82 k-points) on 16 vCPUs (Intel Xeon).", "r²SCAN single point with band energies (12 atoms, 24 k-points, bands at 15 k-points): 30 s on 4 vCPUs (Intel Xeon).", "r²SCAN+SOC single point with band energies (12 atoms, 24 k-points, with a search for the band edges over many further k-points): 42 s on 16 vCPUs (Intel Xeon).", "Together these used 27 vCPU-minutes."]}}